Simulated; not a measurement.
{"formula": "Sr2Ru2Ge2C", "space_group": "C2/m", "property": "orbital make-up of the electronic states", "method": {"name": "r²SCAN, with Löwdin's projections of the states", "program": "our DFT code", "known_error": "In our tests on 61 crystals, our DFT code and VASP agreed within 0.05 eV on a centre and 1 point on a share nine times in ten, but another choice of orbitals often changes a share by 10 to 60% of itself, and typically moves a centre by 0.1 eV, or by 0.3 for an early metal's d and 0.7 for a metal's p."}, "notes": ["Our DFT code projects the states on free atoms' orbitals, made orthogonal by Löwdin's method, and our own script averages over energy, so counts and shares are approximate.", "A shell's centre is the mean energy of the middle 80% of its filled states, over all its element's atoms, and its marks are the means around their 10% and 90% points. Its count includes its share of the bonds, so a formally empty shell has one too.", "Energies are from the Fermi level, and states are counted down to −12 eV, or −17 for Ge 4s, Ge 4p and C 2p. A shell may have gaps between its marks, so its centre is a mean and needn't be a level. Weight in a distant band can pull a mark far out, and the centre too.", "Densities of states are of both spins, and are converged to about 5%, except beside narrow peaks and in dips. Those at the Fermi level are averaged over about 0.1 eV, so beside a steep edge they take in its tail.", "The rest of the states lies in shells that aren't named, such as most elements' outer s, or in no orbital, as between the atoms. Most metals' empty p shells aren't projected on, so their neighbours' counts and shares take in part of that weight.", "The empty d shell of Sr is projected on for the shares, and not for the counts.", "The d shell of Sr is wide enough to take in part of the neighbours' states, so its weight at the Fermi level can be too high."], "values": {"filled_shells": {"Ru 4d": {"electrons_per_atom": 7.4, "centre_eV": -2.82, "lower_mark_eV": -5.6, "upper_mark_eV": -0.9}, "Ge 4s": {"electrons_per_atom": 1.6, "centre_eV": -8.73, "lower_mark_eV": -9.4, "upper_mark_eV": -4.8}, "Ge 4p": {"electrons_per_atom": 3.1, "centre_eV": -2.68, "lower_mark_eV": -4.3, "upper_mark_eV": -0.8}, "C 2p": {"electrons_per_atom": 3.1, "centre_eV": -4.01, "lower_mark_eV": -5.1, "upper_mark_eV": -1.6}}, "states_at_the_fermi_level_per_eV_per_atom": 0.31, "mean_states_per_eV_per_atom_in_ranges_from_the_fermi_level": {"−1.5 to 0 eV": 0.54, "−0.3 to 0 eV": 0.35, "0 to 0.3 eV": 0.29, "0 to 1.5 eV": 0.4}, "shares_at_the_fermi_level_percent": {"Ru 4d": 40, "Ge 4p": 22, "Sr 4d": 22, "C 2p": 7, "Ge 4s": 3, "the rest": 7}, "states_at_the_fermi_level_per_eV_per_atom_of_its_element": {"Sr 4d": 0.24, "Ru 4d": 0.44, "Ge 4s": 0.029, "Ge 4p": 0.24, "C 2p": 0.14}}, "structure": {"cell": {"a": 11.395, "b": 4.23, "c": 7.451, "beta": 127.21}, "sites": [["Sr", "4i", 0.4392, 0, 0.6948], ["Ru", "4i", 0.189, 0, 0.0796], ["Ge", "4i", 0.1831, 0, 0.7434], ["C", "2a", 0, 0, 0]], "relaxed_in": "r²SCAN", "starting_structure": "a calculated one from the Alexandria database"}, "ground_state": {"method": "r²SCAN", "program": "our DFT code", "energy_above_hull_meV_per_atom": 0, "magnetic_order": "none"}, "notes_on_the_results": {"notes": ["Within 1.5 eV of the Fermi level the density of states, per eV and atom and averaged over about 0.1 eV, is highest (0.80) at −1.35 eV. Within 1.5 eV of the Fermi level it is lowest (0.29) at +0.20 eV."]}, "run_times": {"this_property": ["Our DFT code, r²SCAN single point with density of states, 2 runs (7 atoms, 10×10×10 k-mesh, 18×18×18 k-mesh for the density of states): 63 to 74 s each on 16 vCPUs (AMD EPYC).", "Of these, the runs added for the analysis of the shells (methods run: r²SCAN) used 17 vCPU-minutes.", "Of these, the runs added for the analysis of the Fermi level (methods run: r²SCAN) used 20 vCPU-minutes.", "A calculation may also rest on runs that weren't added for it."]}}